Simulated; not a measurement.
{"fragment": "Ir(MeCp)(cod)", "formula": "IrC14H19", "covered_by": "CO*, 14 in the cell, or 7.7 a nm²", "abbreviations": {"MeCp": "methylcyclopentadienyl, C6H7", "cod": "1,5-cyclooctadiene, C8H12"}, "face": "Ir(211)", "about": "Part of a network of reactions for the thermal atomic layer deposition of Ir on itself. The slab was cut from the crystal at rev-vdW-DF2's lattice (a = 3.859 Å), and is 8.5 Å thick, with its lowest 50% of atoms held. It has (111) terraces three atoms wide, between (100) steps. In rev-vdW-DF2's tests of this slab with Cl, CO and an adatom, a finer k-mesh than the energies' moved an energy of adsorption by up to 0.008 eV (0.4%), a wider cell (where the site was the same) by 0.009 eV (0.5%), and more held layers by 0.02 eV (1.2%), where the percentages are of those energies' mean size.", "method": "Plane-wave PAW DFT in our DFT code. rev-vdW-DF2 made the structures and vibrations, from starts that learned potentials proposed, and r²SCAN+rVV10, optB88-vdW and RPBE are single points on those structures. optB88-vdW is close kin to rev-vdW-DF2, so their agreement shows little. RPBE has no dispersion, so it binds large fragments too weakly, to the slab and to each other. A star marks what is adsorbed. Energies are electronic, with no zero-point energy unless they say so. PET-MAD ran with D3 dispersion. The slab is Ir120, with its lowest 60 atoms held, in a cell of 1.82 nm² by 30 Å, with a dipole correction. Its k-mesh is 2×2 shifted for structures and 2×2 shifted for energies, which are extrapolated from a Gaussian smearing of 0.2 eV. Each energy had a search for lower electronic states. rev-vdW-DF2's also tested for a magnet, and the other methods have spin only where it found one. In a bond or a structure the slab's atoms are marked (s) and the layer's (l), and z is from the slab's highest atom under the layer alone. Atoms count as bonded within 1.22 times the sum of their covalent radii plus 0.1 Å, and hollows of different stacking aren't told apart. Wavenumbers are with the slab held still, so by the reduced mass the stretch of a bond to one of its atoms is too low, by up to about half where that atom is much the lighter. The layer is held still too, so the stretch of a heavy atom's bond to one of its light atoms can be several times too low. The layer's copies are spectators, and whatever the equation names is added to them. Every structure has that same count, which stay whole on the slab but are arranged anew, and its energy is taken against the layer alone, as its own search arranged it, which needn't be the lowest way. What is added can squeeze the spectators into the rest of a small cell, which can cost more than on a wide face at this coverage. Only a metal atom that is added, bare or in a complex, may bond to spectators, and not if one of its ligands is their like. Any other bond to one counts as another species, and so as another step. Whether such a layer would form, or last at a process's temperature, isn't tested here.", "the_layer_alone_in_rev-vdW-DF2": {"copies_by_their_bonds": {"C to 1 Ir": 14}}, "known_errors": ["Against 9 binding energies of H, O and small molecules on Ru, Rh and Ir, derived from measurements, the mean absolute error was 0.33 eV (29% of the mean size) in rev-vdW-DF2, 0.49 (43%) in r²SCAN+rVV10, 0.33 (29%) in optB88-vdW and 0.29 (25%) in RPBE. In rev-vdW-DF2, all of them were too strong. RPBE's error is mostly that of NH₃ and two alkanes, which it binds too weakly or not at all. In rev-vdW-DF2, 7 differences between them of over 0.2 eV (0.61 on average) were 25% off, and 100% had the right sign. So rev-vdW-DF2 missed our pass mark (0.2 eV and 25%, with differences under 50% off and 85% right in sign). Trends between faces are barely tested. No measured case had a halogen, a precursor or a large ligand, or was on Mo or a compound.", "In all 26 whole reactions that were checked against tabulated enthalpies (of metal halides, carbonyls and RuO₄), all four methods put the way from the gaseous precursor to the film too far uphill, by a mean 1.6 to 1.9 eV a molecule (47% to 57% of the mean size). Their spread doesn't show this error, and how it's shared among the steps is unknown.", "That check is of clean faces. Among spectators only two values were checked, water's binding among O on Ru and CO's barrier to burning among O on Rh (with 0.44 of a layer, against the measured 0.5), and the mean absolute error was 0.18 eV (20% of the mean size) in rev-vdW-DF2, 0.33 (37%) in r²SCAN+rVV10, 0.18 (21%) in optB88-vdW and 0.27 (30%) in RPBE. These are too few for a pass.", "A lower arrangement may exist. A fragment that is no step's reactant has seldom had such a start.", "Of 161 random states and tops on covered faces, a search twice as long from another seed found one lower by over 0.1 eV for 29 (18%), by 1.12 eV at most, and only a higher one for 25. It found one for 1 of the 2 that had none.", "In 14 random cases with no spin in the narrower cells, VASP's r²SCAN+rVV10 gave the saddles' heights over their two ends within 0.008 eV of this program's on average (1.0% of their mean size), and 0.04 eV at worst."], "search": "The learned potential PET-MAD relaxed 56 starts, and then 48 changes to the lowest. The starts brought the free molecule down onto the layer or into a hole in it, or took its poses from the clean face, so a lower form may lie behind a barrier. Another learned potential relaxed the lowest again. DFT relaxed 4 of the proposed structures.", "reaction": "Ir(MeCp)(cod)(g) → Ir(MeCp)(cod)*", "its_energy_eV": {"covered": {"rev-vdW-DF2": -1.37, "r²SCAN+rVV10": -1.85, "optB88-vdW": -1.41, "RPBE": 1.57, "range": "3.42 eV, 221% of their mean size (0.48 eV without RPBE)", "signs": "differ, but only by RPBE's"}, "clean": {"rev-vdW-DF2": -4.37, "r²SCAN+rVV10": -5.07, "optB88-vdW": -4.25, "RPBE": -1.13}}, "rise_from_the_clean_face_eV": {"rev-vdW-DF2": 3.0, "r²SCAN+rVV10": 3.22, "optB88-vdW": 2.84, "RPBE": 2.69, "range": "0.53 eV, 18% of their mean size (0.38 eV without RPBE)", "signs": "agree"}, "entrance": "PET-MAD pressed the molecule through the layer onto the slab and lifted it off in several ways, and DFT relaxed only the highest point of the lowest one or two, with the height of its centre held and springs that keep its bonds from stretching far, which can raise it. A point whose layer then moved by over 0.8 Å is passed over, so the easiest way in may be lower. It lay 4.6 Å from the slab, and at 0.65 eV against the free molecule in rev-vdW-DF2. It was still 1.5 Å above the layer there, so that energy probably comes from bending the molecule or rearranging the layer, which weren't told apart. It may be a real cost of getting ready to bind, or may be the search's. The layer moved by up to 0.4 Å in that relaxation, so a point further in may lie higher.", "in_rev-vdW-DF2": {"bonded": "C to 1 Ir (×4)", "bonded_on_the_clean_face": "Ir to 4 Ir; C to 1 Ir (×6)", "bonds_to_the_slab_Å": {"C7–Ir(s)": [2.27], "C9–Ir(s)": [2.18], "C11–Ir(s)": [2.19], "C13–Ir(s)": [2.25]}, "own_bonds_Å": {"Ir1–C6": 2.22, "C2–C6": 1.48, "Ir1–C7": 2.27, "C6–C7": 1.46, "Ir1–C9": 2.42, "C7–C9": 1.49, "Ir1–C11": 2.35, "C9–C11": 1.49, "Ir1–C13": 2.33, "C6–C13": 1.46, "C11–C13": 1.5, "Ir1–C15": 2.12, "Ir1–C17": 2.12, "C15–C17": 1.43, "C17–C19": 1.51, "C19–C22": 1.54, "Ir1–C25": 2.13, "C22–C25": 1.52, "Ir1–C27": 2.13, "C25–C27": 1.43, "C27–C29": 1.51, "C15–C32": 1.52, "C29–C32": 1.54}, "bader_charge_e": 0.52, "bader_charges_e": {"Ir1": 0.55, "C2": 0.02, "C6": -0.05, "C7": -0.2, "C9": -0.15, "C11": -0.19, "C13": -0.17, "C15": -0.08, "C17": -0.07, "C19": 0.06, "C22": 0.05, "C25": -0.07, "C27": -0.09, "C29": 0.06, "C32": 0.05}, "work_function_eV": {"the_layer_alone": 6.36, "with_it": 4.79}, "wavenumbers_cm-1": "22 31 40 57 72 91 128 165 173 174 204 221 243 252 257 318 323 347 370 381 392 405 462 478 511 515 518 573 597 677 685 738 776 797 818 821 824 835 862 870 883 892 900 907 914 926 960 969 973 976 987 990 993 1002 1059 1072 1143 1144 1157 1168 1196 1197 1214 1220 1236 1239 1277 1281 1286 1309 1315 1318 1349 1350 1371 1383 1407 1417 1422 1434 1436 1442 1469 2572 2907 2917 2958 2965 2969 2972 2982 2993 3000 3005 3012 3017 3029 3043 3095 3120 3127 3159", "to_the_nearest_spectators_Å": ["H8–O(l) 2.28", "H14–O(l) 2.29", "H12–C(l) 2.45"], "structure_Å": "Ir1 0.00 0.00 3.98; C2 2.74 0.14 2.23; H3 3.19 -0.80 2.56; H4 3.15 0.35 1.20; H5 3.07 0.98 2.86; C6 1.26 0.05 2.16; C7 0.49 -1.19 2.11; H8 0.91 -2.16 2.35; C9 -0.95 -0.87 1.93; H10 -1.77 -1.53 2.23; C11 -1.06 0.61 1.98; H12 -1.94 1.13 2.38; C13 0.33 1.16 1.99; H14 0.60 2.18 2.26; C15 -0.11 -1.38 5.59; H16 -0.51 -2.33 5.19; C17 1.26 -1.10 5.29; H18 1.81 -1.86 4.71; C19 2.15 -0.19 6.10; H20 2.49 -0.71 7.02; H21 3.05 0.01 5.51; C22 1.46 1.14 6.45; H23 0.94 1.08 7.42; H24 2.22 1.93 6.55; C25 0.47 1.55 5.36; H26 0.75 2.44 4.79; C27 -0.94 1.26 5.42; H28 -1.60 1.97 4.91; C29 -1.60 0.45 6.52; H30 -1.72 1.06 7.43; H31 -2.61 0.20 6.18; C32 -0.83 -0.85 6.82; H33 -1.53 -1.62 7.18; H34 -0.10 -0.70 7.63; Ir(s) -0.18 -1.35 -0.05; Ir(s) -0.63 1.34 -0.04; O(l) 2.69 -3.41 1.66; O(l) 2.52 3.43 2.25; C(l) -3.86 1.89 1.06"}, "notes": ["Ir(MeCp)(cod)* is bound differently on the clean face (Ir to 4 Ir; C to 1 Ir (×6)), so the two faces' values are of unlike states."], "notes_on_the_results": {"doubts": ["Ir(MeCp)(cod)* on the clean face has a ring that lies on the slab, and holds its Ir by only one carbon, so it's well on the way to splitting."]}, "run_times": ["a search for a fragment's layers with the learned potential PET-MAD (196 atoms): 5,091 s on 16 vCPUs (AMD EPYC).", "anneals by molecular dynamics, and relaxations with a learned potential, and not DFT (148 atoms): 40 s on one shared H100.", "relaxations with a learned potential, and not DFT, 2 runs (148 to 182 atoms): 1 to 2 s each on one shared H100.", "rev-vdW-DF2 relaxation of a slab in our DFT code, 8 runs (148 to 182 atoms): 504 to 5,122 s each on 16 vCPUs (AMD EPYC, Intel Xeon).", "rev-vdW-DF2 single point on a slab in our DFT code, with a search for lower electronic states, 6 runs (148 to 182 atoms): 107 to 812 s each on 16 vCPUs (AMD EPYC, Intel Xeon).", "a search for a fragment's poses with the learned potential PET-MAD (154 atoms): 2,899 s on 16 vCPUs (Intel Xeon).", "a search for a fragment's poses among spectators with the learned potential PET-MAD (182 atoms): 2,889 s on 16 vCPUs (AMD EPYC).", "r²SCAN+rVV10 single point on a slab in our DFT code, with a search for lower electronic states, 4 runs (148 to 182 atoms): 367 to 1,824 s each on 16 vCPUs (AMD EPYC, Intel Xeon).", "optB88-vdW single point on a slab in our DFT code, with a search for lower electronic states, 4 runs (148 to 182 atoms): 204 to 332 s each on 16 vCPUs (Intel Xeon).", "RPBE single point on a slab in our DFT code, with a search for lower electronic states, 4 runs (148 to 182 atoms): 79 to 307 s each on 16 vCPUs (AMD EPYC, Intel Xeon).", "rev-vdW-DF2 force constants of an adsorbate by finite differences in our DFT code, 6 runs (182 atoms): 1,887 to 5,213 s each on 16 vCPUs (AMD EPYC, Intel Xeon).", "rev-vdW-DF2 relaxation with a molecule's height held in our DFT code, with the learned potential PET-MAD choosing the steps, 2 runs (182 atoms): 493 to 2,325 s each on 16 vCPUs (AMD EPYC, Intel Xeon).", "a run of our DFT code that needed more memory (182 atoms): 3,765 s on 16 vCPUs (Intel Xeon).", "rev-vdW-DF2 single point on a slab in our DFT code, with a search for lower electronic states (182 atoms): 1,064 s on 32 vCPUs (Intel Xeon)."]}